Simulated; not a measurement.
{"formula": "EuVO4", "space_group": "I4_1/amd", "property": "dielectric response", "method": {"name": "r²SCAN finite displacements for the vibrations and the Born charges, by forces and Berry phases, and HSE06 perturbation theory for the electronic permittivity, at 0 K, in its magnetic order and averaged over that order's domains", "program": "dft", "known_error": "In our tests of this method on magnetic insulators in which HSE06 gave a value, most of them with a U, the electronic permittivity was typically 5% from the measured one (12 crystals, whose mean errors reached 10%), and the static one typically 7% (15, many measured at room temperature, whose mean errors reached 21%)."}, "notes": ["Perturbation theory here doesn't take r²SCAN with spin, so the electronic permittivity is HSE06's, on the same structure. In our tests HSE06's electronic permittivity was 5% below the measured one in MnO, but 20 and 51% above it in two compounds of Eu.", "The indices and the reflectance, at normal incidence, hold well below the gap and above the vibrations, and the polarisability is by Clausius and Mossotti's relation. A single permittivity is a mean over directions, and the single index and the reflectance follow from the mean electronic permittivity. The principal indices are listed lowest first, and the birefringence is their spread.", "Tensors have x along a and y in the plane of a and b, and a Born tensor is that of the atom at its site's listed position, with a row for each direction of the field.", "The listed frequencies are harmonic, at Γ and transverse, with each degenerate set given once. Stability away from Γ wasn't calculated.", "The remaining notes are on the crystal's structure and ground state.", "r²SCAN puts Eu's filled 4f levels too high, which narrows the gap of a compound of divalent Eu or closes it, and its volume can be 5% too small. It also binds trivalent Eu too weakly, by about 0.6 eV for each Eu atom beyond its usual error, in our test against measurement.", "Beside the open 4f shell of trivalent Ce, Eu or Yb, the gap in r²SCAN usually opens at the 4f levels, and was 4 to 8 times too narrow in our tests on five oxides.", "r²SCAN can choose the wrong magnetic order, or give one to a crystal that really has none."], "caution": "Some of these results are doubtful; see the notes after them.", "values": {"static_permittivity": 15.1, "electronic_permittivity": 3.89, "ionic_permittivity": 11.2, "refractive_index": 1.97, "principal_refractive_indices": [1.9, 1.9, 2.109], "birefringence": 0.209, "reflectance_below_the_gap": 0.107, "electronic_polarisability_Å3_per_formula_unit": 9.78, "static_permittivity_tensor": [[9.66, 0, 0], [0, 9.66, 0], [0, 0, 25.8]], "electronic_permittivity_tensor": [[3.61, 0, 0], [0, 3.61, 0], [0, 0, 4.45]], "born_charges_e": [{"site": "Eu", "mean": 4.76, "tensor": [[4.25, 0, 0], [0, 4.25, 0], [0, 0, 5.79]]}, {"site": "V", "mean": 4.25, "tensor": [[3.31, 0, 0], [0, 3.31, 0], [0, 0, 6.12]]}, {"site": "O", "mean": -2.25, "tensor": [[-0.77, 0, 0], [0, -3.02, -1.15], [0, -1.38, -2.98]]}], "infrared_active_frequencies_cm-1": [169, 180, 251, 303, 435, 781, 784], "permittivity_that_each_adds": [2.64, 6.22, 0.47, 0.0, 0.1, 0.93, 0.81], "other_optical_frequencies_cm-1": [81, 107, 113, 152, 161, 236, 244, 261, 336, 377, 378, 444, 469, 803, 819, 884, 894], "highest_polar_longitudinal_frequency_cm-1": 1005}, "measured": ["The measured highest Raman-active phonon that isn't an LO mode is 878 cm⁻¹, at 77 K, by Raman scattering, on a single crystal (Sun, thesis, 1993).", "A measured frequency includes anharmonicity, which a harmonic one leaves out, and a mode that the measurement doesn't see can lie higher.", "Measured: highest zone-centre phonon 871 cm⁻¹ (Raman).", "Measured: highest zone-centre phonon 877.8 cm⁻¹ (77 K, Raman scattering).", "Measured: static permittivity 11.6 (polycrystal, microwave dielectric measurement)."], "structure": {"origin_choice": 2, "cell": {"a": 7.247, "c": 6.36}, "sites": [["Eu", "4a", 0, 0.75, 0.125], ["V", "4b", 0, 0.25, 0.375], ["O", "16h", 0, 0.0685, 0.2036]], "relaxed_in": "r²SCAN", "starting_structure": "a calculated one from the Materials Project"}, "ground_state": {"method": "r²SCAN", "program": "dft", "energy_above_hull_meV_per_atom": 0, "magnetic_order": "ferromagnetic", "kind_of_order_is_decided_in_this_method": false}, "notes_on_the_results": {"notes": ["Those differ slightly, which adds to the error of any difference between the runs, and can by itself fail a check.", "Of the 11.2 that the ions add to the mean permittivity, 6.22 comes from the vibration at 180 cm⁻¹ (kinetic energy 50% O and 40% Eu), 2.64 from that at 169 cm⁻¹ (37% Eu, 35% O and 28% V) and 0.93 from that at 781 cm⁻¹ (67% O and 33% V). The polar vibrations' mean frequency, weighted by what each adds and taken over inverse squares, is 194 cm⁻¹.", "The lowest optical vibration's kinetic energy is 100% O, and the highest one's 100% O.", "Where the gap without exact exchange is narrow or closed, as it is here, HSE06's electronic permittivity can be far off.", "The structure's symmetry forbids piezoelectricity.", "For comparison, the crystal was relaxed again and calculated wholly in PBEsol, with a U of 8.8 eV on Eu and 2.4 eV on V. Its volume there is 0.9% smaller. Its gap on the k-mesh is then 2.95 eV. That gives a mean electronic permittivity of 4.35 and a static one of 12.0, with the lowest vibration at 83 cm⁻¹. That relaxation, and any run in PBEsol with phonons or Berry phases, count in this record's times, but not in its values.", "The remaining notes are on the crystal's structure and ground state.", "Its Eu has a moment of about 6 μB, which marks it as trivalent, or nearly so. The real trivalent ion has no moment in its ground state, since its orbital moment, which is left out here, cancels its spin. r²SCAN also puts its one empty majority-spin 4f level at or just above the Fermi level, which closes any real gap or makes it far too narrow.", "The magnetic order is undecided, since the lowest states are too close to rank with confidence.", "The gap depends on the order: in r²SCAN and on the same k-points, another state, with opposed spins and no net moment, has a gap that is 0.17 eV wider.", "A distortion to a lower symmetry strains the crystal by up to 0.5% and shifts atoms by up to 0.02 Å, which is averaged out in the structure that is given."]}, "run_times": {"this_property": ["r²SCAN finite-difference Γ-point phonons with their ground state (12 atoms, 6×6×6 k-mesh, spin-polarised): 4.5 min on 16 vCPUs (AMD EPYC).", "r²SCAN single point with Berry-phase polarisation (12 atoms, 6×6×6 k-mesh, spin-polarised): 23 s on 4 vCPUs (AMD EPYC).", "r²SCAN single point with Berry-phase polarisation, 10 runs (12 atoms, 6×6×6 k-mesh, spin-polarised): 21 to 43 s each on 16 vCPUs (AMD EPYC), summing to 5.3 min.", "HSE06 single point (12 atoms, 45 k-points, spin-polarised): 26 s on 16 vCPUs (AMD EPYC).", "HSE06 DFPT permittivity and Born charges with their ground state (12 atoms, 45 k-points, further k-points of its own for the field's response, spin-polarised): 2.6 min on 32 vCPUs (AMD EPYC).", "PBEsol+U single point (12 atoms, 4×4×4 k-mesh, spin-polarised): 27 s on 4 vCPUs (AMD EPYC).", "PBEsol+U search for the lowest filling of the orbitals, 2 runs (12 atoms, 3×3×3 k-mesh, spin-polarised, light settings): 6 s to 1.8 min each on 4 vCPUs (AMD EPYC).", "PBEsol+U single point, 3 runs (12 atoms, spin-polarised): from 8 s (32 k-points, light settings) to 11 s (4×4×4 k-mesh) on 4 vCPUs (AMD EPYC), summing to 27 s.", "PBEsol+U relaxation (12 atoms, 4×4×4 k-mesh, spin-polarised, 7 steps): 21 s on 4 vCPUs (AMD EPYC).", "PBEsol+U relaxation (12 atoms, 240 k-points, spin-polarised, 2 steps): 12 s on 16 vCPUs (AMD EPYC).", "PBEsol+U single point with band energies (12 atoms, 240 k-points, bands at 89 k-points, spin-polarised): 14 s on 16 vCPUs (AMD EPYC).", "PBEsol+U single point with band energies, 2 runs (12 atoms, 240 k-points, spin-polarised): 20 s (bands at 11 k-points) and 21 s (bands at 10 k-points) on 4 vCPUs (AMD EPYC).", "PBEsol+U DFPT Γ-point phonons, permittivity and Born charges with their ground state (12 atoms, 105 k-points, 288-point k-mesh for the field's response in a reduced basis, 576-point k-mesh for the sum of the electric susceptibility, spin-polarised): 6.2 min on 16 vCPUs (AMD EPYC).", "Together these used 6.2 vCPU-hours."]}}